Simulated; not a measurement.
{"formula": "Rb2NbOCl5", "space_group": "I4mm", "property": "band gap under pressure", "method": {"name": "r²SCAN+rVV10, from cells of slightly less and more volume with the shape and atoms relaxed, at 0 K", "program": "dft", "known_error": "In our tests of r²SCAN on nine mostly stiff crystals without moments, the gap's dE/d ln V was on average 1.0 eV from the measured one and its dE/dP 7 meV per GPa, though a soft crystal's error per GPa can be many times that."}, "notes": ["The remaining notes are on the crystal's structure and ground state.", "The gap of a halide in r²SCAN+rVV10 is typically 25 to 35% too narrow, by our tests."], "caution": "Some of these results are doubtful; see the notes after them.", "values": {"gap_slope_with_pressure_meV_per_GPa": -75.2, "gap_slope_with_log_volume_eV": 1.31, "least_direct_gap_slope_with_log_volume_eV": 1.36, "hydrostatic_bulk_modulus_GPa": 17.4}, "structure": {"cell": {"a": 6.874, "c": 10.078}, "sites": [["Rb", "4b", 0, 0.5, 0], ["Nb", "2a", 0, 0, 0.229], ["O", "2a", 0, 0, 0.058], ["Cl", "2a", 0, 0, 0.4899], ["Cl", "8c", 0.2473, 0.2473, 0.2525]], "relaxed_in": "r²SCAN+rVV10", "starting_structure": "a calculated one from the Alexandria database"}, "ground_state": {"method": "r²SCAN+rVV10", "program": "dft", "energy_above_hull_meV_per_atom": 0, "band_gap_eV": 2.27, "magnetic_order": "none"}, "notes_on_the_results": {"notes": ["With 2% less and more volume (steps of 0.02 in ln V), and the shape and atoms relaxed, the pressure changes by +0.37 and −0.33 GPa, which is a bulk modulus of 17.4 GPa. Each 1% of volume changes a by 0.30% and c by 0.41%.", "The r²SCAN+rVV10 gap changes by −26 meV when squeezed and by +26 meV when stretched, so dE/d ln V is 1.31 eV and dE/dP is −75.2 meV per GPa.", "The least direct gap changes by −28 meV when squeezed and by +27 meV when stretched, so its dE/d ln V is 1.36 eV and its dE/dP is −78.3 meV per GPa.", "Its elastic constants didn't settle whether the structure is mechanically stable, and these results are for it with its symmetry kept."]}, "run_times": {"this_property": ["r²SCAN+rVV10 relaxation in a fixed cell, 7 runs (9 atoms, 200 k-points): from 5 s (3 steps) to 15 s (6 steps) on 16 vCPUs, summing to 58 s.", "r²SCAN+rVV10 single point with band energies, 3 runs (9 atoms, 75 k-points, bands at 32 k-points): 21 to 24 s each on 4 vCPUs (Intel Xeon), summing to 66 s.", "Together these used 20 vCPU-minutes."]}}